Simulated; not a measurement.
{"formula": "Rb2CoBr2F2", "space_group": "C2/m", "property": "Bader charges", "method": {"name": "r²SCAN+U+rVV10 (U = 2.3 eV on Co), with Bader's analysis of the density", "program": "our DFT code", "known_error": "In our tests on over 100 crystals, our DFT code's and VASP's mean charges of an element differed by 0.01 e in the median, and by about 0.3 e at most, in perchlorates, where our DFT code's match a calculation with all the electrons."}, "notes": ["A Bader charge is not an oxidation state: in a salt it's usually smaller, and in an alloy it also counts how the atoms share the space.", "Our own script averages the atoms' charges, and gives any maximum of the density on a bond between two like atoms of a non-metal or metalloid to those atoms.", "The remaining notes are on the crystal's structure and ground state.", "In our tests on five chlorides and bromides, the gap in r²SCAN with a U was up to 1.5 eV too narrow. We have tested no fluoride, whose gap may be several eV too narrow.", "r²SCAN+U+rVV10 can choose the wrong magnetic order, or give one to a crystal that really has none."], "caution": "The crystal's structure or ground state is in some doubt; see the notes after the results.", "structure": {"cell": {"a": 12.915, "b": 4.047, "c": 7.546, "beta": 120.99}, "sites": [["Rb", "4i", 0.1835, 0, 0.7218], ["Co", "2a", 0, 0, 0], ["Br", "4i", 0.4552, 0, 0.7259], ["F", "4i", 0.165, 0, 0.069]], "relaxed_in": "r²SCAN+U+rVV10 (U = 2.3 eV on Co)", "starting_structure": "a calculated one from the Alexandria database"}, "values": {"mean_charges_e": {"Rb": 0.87, "Co": 1.33, "Br": -0.72, "F": -0.82}, "mean_basin_volumes_Å3": {"Rb": 26.3, "Co": 11.2, "Br": 37.1, "F": 15.5}}, "ground_state": {"method": "r²SCAN+U+rVV10", "program": "our DFT code", "energy_above_hull_meV_per_atom": 52, "magnetic_order": "ferromagnetic", "kind_of_order_is_decided_in_this_method": false}, "notes_on_the_results": {"notes": ["The remaining notes are on the crystal's structure and ground state.", "The magnetic order is undecided, since the lowest states are too close to rank with confidence."]}, "run_times": {"this_property": ["Our DFT code, r²SCAN+U+rVV10 single point with Bader charges (7 atoms, 240 k-points, spin-polarised): 35 s on 16 vCPUs (Intel Xeon)."]}}